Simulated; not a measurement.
{"formula": "Y2PtGa3", "space_group": "Cm", "property": "relaxed structure and formation energy", "method": {"name": "r²SCAN", "program": "dft", "known_error": "On alloys and other crystals with few anions or none in our tests, it missed measured formation enthalpies by 0.05 eV per atom and volumes by 1.5% on average. Its competing phases and elements may have used one too. Put on one zero, their energies agreed within 0.13 meV per atom in nine of ten, but about one magnetic run in fifty ended in another state."}, "notes": ["A learned potential took the relaxation's first steps, and DFT finished it. No distortion of lower symmetry was looked for, except any that an order of spins or orbitals brings, so the crystal may be unstable against one.", "The values with spin–orbit coupling rest on a further run, with no atom moved. All the others leave it out.", "The hull is built from a list of measured and predicted phases of these elements, in the same method. Most of those were relaxed by a learned potential and then loosely by DFT, which in a few left the potential's cell as it was.", "In our tests the cohesive energies of 22 transition metals missed by 0.4 eV per atom on average, and a compound carries its elements' errors in proportion.", "The states at the Fermi level are averaged over about 0.1 eV.", "A label such as Y1 counts that element's sites, in the structure's order.", "The formation energy is relative to hcp Y (ferromagnetic in r²SCAN, unlike the real metal; the moments lower that metal by about 40 meV per Y atom), fcc Pt and α-Ga.", "Our list of phases has no other structure of this formula, so none was compared."], "values": {"formation_energy_eV_per_atom": -0.962, "energy_above_hull_meV_per_atom": 26, "cohesive_energy_eV_per_atom": 4.7, "band_gap_eV": 0.0, "states_at_fermi_level_per_eV_per_atom": 0.39, "unenhanced_sommerfeld_coefficient_mJ_per_K2_per_mol_of_atoms": 0.91, "density_g_per_cm3": 8.12, "volume_Å3_per_atom": 19.84, "magnetic_order": "none", "formation_energy_with_spin_orbit_eV_per_atom": -0.958, "band_gap_with_spin_orbit_eV": 0.0, "states_at_fermi_level_with_spin_orbit_per_eV_per_atom": 0.38, "dimensions_of_bonding": 3, "is_polar": true, "nearest_neighbours_Å": {"Pt–Ga": 2.54, "Ga–Ga": 2.59, "Y–Pt": 3.0, "Y–Ga": 3.02}, "neighbours": {"Y1": "9 Ga at 3.02 to 3.30 Å, 3 Pt (2 at 3.17 and 1 at 3.25 Å) and 2 Y at 3.55 and 3.69 Å", "Y2": "3 Pt (1 at 3.00 and 2 at 3.07 Å), 9 Ga at 3.03 to 3.33 Å and 2 Y at 3.55 and 3.69 Å", "Pt": "4 Ga (2 at 2.54, 1 at 2.55 and 1 at 2.77 Å) and 6 Y at 3.00 to 3.25 Å", "Ga1": "3 Ga (2 at 2.59 and 1 at 2.64 Å), 1 Pt at 2.77 Å and 6 Y at 3.03 to 3.30 Å", "Ga2": "1 Pt at 2.55 Å, 3 Ga (2 at 2.59 and 1 at 2.86 Å) and 6 Y at 3.02 to 3.33 Å", "Ga3": "2 Pt at 2.54 Å, 2 Ga at 2.64 and 2.86 Å and 6 Y at 3.07 to 3.23 Å"}, "lowest_mixture_of_other_formulas": [{"formula": "YGa2", "space_group": "P6/mmm", "share_of_atoms": 0.5, "formation_energy_eV_per_atom": -0.773, "structure_is_from": "the Materials Project"}, {"formula": "YPtGa", "space_group": "Pnma", "share_of_atoms": 0.5, "formation_energy_eV_per_atom": -1.203, "structure_is_from": "the Materials Project"}], "energy_above_that_mixture_meV_per_atom": 26}, "structure": {"cell": {"a": 10.286, "b": 4.404, "c": 7.124, "beta": 132.44}, "sites": [["Y", "2a", 0, 0, 0], ["Y", "2a", 0.0853, 0, 0.5929], ["Pt", "2a", 0.3737, 0, 0.5856], ["Ga", "2a", 0.3762, 0, 0.1988], ["Ga", "2a", 0.6986, 0, 0.9959], ["Ga", "2a", 0.7069, 0, 0.4049]], "relaxed_in": "r²SCAN", "before_relaxation": {"source": "a calculated one from the Alexandria database", "space_group": "Cm", "cell": {"a": 10.345, "b": 4.438, "c": 7.146, "beta": 132.34}, "sites": [["Y", "2a", 0, 0, 0], ["Y", "2a", 0.0869, 0, 0.5939], ["Pt", "2a", 0.3746, 0, 0.5867], ["Ga", "2a", 0.377, 0, 0.1998], ["Ga", "2a", 0.6996, 0, 0.9956], ["Ga", "2a", 0.7076, 0, 0.405]]}}, "notes_on_the_results": {"notes": ["The relaxed crystal is itself among the listed phases, one from Alexandria.", "No lower state came from starting with parallel or opposed spins."]}, "run_times": {"relaxation_and_ground_state": ["The learned potential PET-MAD, first guess at the structure, which DFT may not use (6 atoms): 11 s on 4 vCPUs (AMD EPYC).", "r²SCAN single point, 10 runs: from 7 s (6 atoms, 320 k-points, light settings) to 60 s (6 atoms, 768 k-points) on 4 vCPUs, summing to 4.2 min.", "r²SCAN single point, 2 runs (12 atoms, spin-polarised, light settings): 16 s (144 k-points) and 27 s (160 k-points) on 16 vCPUs.", "r²SCAN relaxation (6 atoms, 320 k-points, 4 steps): 53 s on 4 vCPUs (Intel Xeon Platinum 8259CL).", "r²SCAN single point with band energies (6 atoms, 384 k-points, bands at 546 k-points): 29 s on 4 vCPUs (AMD EPYC 9R45).", "r²SCAN single point with density of states (6 atoms, 196 k-points, 1,568-point k-mesh for the density of states): 15 s on 4 vCPUs (Intel Xeon 6975P-C).", "r²SCAN+SOC single point with density of states (6 atoms, 196 k-points, 1,568-point k-mesh for the density of states): 4 s on one H100 GPU.", "Together these used 36 vCPU-minutes and 4 s of an H100."]}}